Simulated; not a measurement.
{"formula": "Sb3Te2S8", "space_group": "C2/m", "property": "Mössbauer parameters", "of": {"nucleus": "121Sb"}, "method": {"name": "r²SCAN+rVV10", "program": "dft", "known_error": "In our tests its isomer shifts missed 16 measured ones by 0.5 mm/s on average, and its quadrupole couplings missed 83 measured ones of various elements, three of them Sb's, by 10% in the median."}, "notes": ["The parameters are for atoms at rest. Velocities are for the γ ray of 37.13 keV. The coupling is eQVzz, for the ground level's tabulated quadrupole moment Q of −543 mb (Stone, IAEA, INDC(NDS)-0833, 2021). A site's number counts its element's sites in the structure's order.", "The isomer shift is against InSb, from the density at the nucleus by a straight line that is fitted to the measured shifts of 16 sites. In our tests that line put InSb itself at +0.47 mm/s, and not at zero. How well it ranks similar crystals hasn't been tested.", "Spin–orbit coupling is left out, which can move the gradients at and beside Sb and Te. In our tests it moved some heavy elements' by next to nothing, and Bi's in Bi₂Se₃ by over half.", "Where the asymmetry is near 1, the signs and Vzz's axis say little."], "values": {"sites": {"Sb1": {"isomer_shift_mm_per_s": -7.13, "quadrupole_coupling_mm_per_s": 5.65, "Vzz_1e21_V_per_m2": -12.9, "asymmetry": 0.93, "Vzz_axis": "along b"}, "Sb2": {"isomer_shift_mm_per_s": -7.26, "quadrupole_coupling_mm_per_s": 5.12, "Vzz_1e21_V_per_m2": -11.7, "asymmetry": 0.26, "Vzz_axis": "along b"}}, "mean_isomer_shift_mm_per_s": -7.22}, "structure": {"cell": {"a": 14.345, "b": 7.495, "c": 6.744, "beta": 107.87}, "sites": [["Sb", "2a", 0, 0, 0], ["Sb", "4h", 0, 0.2487, 0.5], ["Te", "4i", 0.2491, 0, 0.4457], ["S", "4i", 0.1052, 0, 0.7242], ["S", "4i", 0.3451, 0, 0.2227], ["S", "8j", 0.1212, 0.2418, 0.2481]], "relaxed_in": "r²SCAN+rVV10", "starting_structure": "a calculated one from the Alexandria database"}, "ground_state": {"method": "r²SCAN+rVV10", "program": "dft", "energy_above_hull_meV_per_atom": 124, "magnetic_order": "none"}, "notes_on_the_results": {"notes": ["By Löwdin's projections, Sb1's valence shell holds 1.88 s and 2.39 p electrons, of which the p orbital along the axis of Vzz holds 0.87 electrons, and the two across it 0.76 each on average; Sb2's valence shell holds 1.91 s and 2.34 p electrons, of which the p orbital along the axis of Vzz holds 0.84 electrons, and the two across it 0.75 each on average. These counts move charge from anions to cations, so they compare only between sites with like neighbours, and to about 0.03 electron. In our tests an imbalance of under 0.2 electron followed the gradient poorly. In a few test crystals an s electron was worth about −19 mm/s of shift, and a p electron +1."]}, "run_times": {"this_property": ["r²SCAN+rVV10 single point with electric field gradients, 2 runs (13 atoms): 18 s (270 k-points) and 29 s (576 k-points) on 16 vCPUs (AMD EPYC).", "r²SCAN+rVV10 single point (13 atoms, 270 k-points): 30 s on 16 vCPUs (AMD EPYC).", "Together these used 21 vCPU-minutes."]}}